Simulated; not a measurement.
{"property": "hyperfine couplings of a paramagnetic defect, as ESR and ENDOR would see them", "host": "monoclinic ZrO₂", "formula": "ZrO2", "defect": "Ga on a site of Zr next to N on a site of O", "symbol": "Ga_Zr–N_O", "charge": -1, "spin_S": "1/2", "lies_on": "site 2 of O's 2 kinds (3 Zr at a mean 2.09 Å in the crystal)", "method": "Every coupling is calculated by DFT, and not measured, in the plane-wave PAW program VASP 6.6.1 (a patched build), with the tensors as in Szász, Hornos, Marsman and Gali (Phys. Rev. B 88, 075202). Each is under its method's name: the screened hybrid HSE06; DD-PBE0, an unscreened hybrid with a share of 1/ε∞ = 0.206 of exact exchange (with ε∞ from r²SCAN in our DFT code); the meta-GGA r²SCAN; or the GGA PBEsol. With less exact exchange a trapped carrier tends to spread further. The cell has 144 sites, on r²SCAN's lattice from our DFT code, with the Γ point alone, a cutoff of 405 eV and the PAW files Ga_d_GW, N, O and Zr_sv_GW. The starting structure and the spin came from an earlier search over sites, shapes and spins, in r²SCAN and HSE06 in our DFT code. HSE06 relaxed it at that spin, aiming at forces under 0.05 eV/Å. Each method was then made self-consistent at that one structure and spin, from HSE06's orbitals. The contact term includes VASP's perturbative term for the core's polarisation at N and O, which VASP finds with a GGA's potential in every method. It leaves out the frozen core's polarisation at Ga and Zr. The calculation is scalar-relativistic, with no spin–orbit coupling, and so has no g shift and no orbital term. It has no vibrations either. Nuclear spins, moments and abundances are from EasySpin's table, after Stone (IAEA INDC(NDS)-0658 and 0650).", "lab_check": "For nuclei other than transition-metal guests' own, the method passed its check against 73 measured couplings of 45 centres: HSE06's median error in a coupling's size was 7%, with 65 within 30%. DD-PBE0's was 7%, r²SCAN's 10% and PBEsol's 19%. HSE06's median error in 16 measured quadrupole couplings' sizes was 8%, and 58 of 71 centres had the point group of their source's model. Signs weren't checked, and many of the measured values were read from abstracts or from others' tables. Another 8 measured centres have no finished calculation.", "known_error": "In tests in HSE06 on a few centres, the largest coupling of the atom with the most spin changed by up to 7% in a cell twice as large (5 centres, in SiC, AlN, Si₃N₄ and HfO₂), by up to 3% with a higher cutoff and finer grids (9 centres), and by under 1% when relaxed further (10). In the first two of those tests, weaker couplings changed by up to 11% and 6%. All of those were at the Γ point. For five more centres in smaller cells of InGaZnO₄, In₂O₃ and ZnO, three of them at a mean-value point, the higher cutoff and finer grids changed none by over 4%. In narrower gaps the spin reaches further, and the errors are larger: for Se⁺ in Si, in PBEsol, 512 sites on a mesh changed the nearest Si's coupling by about 20%, and a weaker one by over a factor of two. Each PAW file was tested on a few small radicals or free ions, against all-electron X2C in PySCF in the same functional, with the coupling's operator by our own code. Each isotope below has VASP's error in a for the worst test with s-like spin, and for the worst with pure p or d spin, whose a comes from polarisation alone, where there was such a test. Those errors are percentages of the all-electron HSE06 value, and a positive one lies on the side away from zero. With p or d spin, much of r²SCAN's and PBEsol's difference from HSE06 in a is this error in the core's treatment, so b and the atoms' spins compare the functionals more fairly. The field gradients weren't tested in that way. Quadrupole couplings of B, Zn, Ga, Ge and In may be somewhat off. Searching 61 defects again, with three times the random moves, found a lower state at 7 of their 183 stable charges (4%).", "definitions": "Couplings are for H = S·A·I, with the state's whole spin S, and include the sign of the isotope's magnetic moment. The isotropic part a is the contact term. The axial part b is half of the dipolar principal value of largest size, so an axial tensor has a + 2b along its axis and a − b across it. At g = 2, 28.0 MHz splits a line by 1 mT. Vzz is the electric field gradient's principal value of largest size, and η is |Vxx − Vyy|/|Vzz|. In the methods other than HSE06, b and Vzz are from the principal values whose axes lie nearest to HSE06's. An atom's spin is the net spin, in electrons, of all the space that is nearer to it than to any other atom, so a vacancy's is shared among its neighbours. The parts by angular momentum are those within its PAW sphere, which misses much of a diffuse orbital and can take in some of a neighbour's. Places are in Å from the defect's middle. They and the axes are in the Cartesian frame of the primitive cell below. A small v is a vacancy.", "notes": ["In the search this charge was never the lowest, at any Fermi level in the gap, so it would be seen only out of equilibrium, as after light or irradiation.", "A small a of Zr is rough, and wasn't used in finding the point group. The couplings were calculated with VASP's fine grid doubled. "], "structure_in_HSE06": {"in_words": "One Ga lies on a 7-fold site of Zr, with 5 O at 1.93 to 2.16 Å and 1 N at 1.98 Å. One N lies on a 3-fold site of O, with 1 Ga at 1.98 Å, 2 Zr at 2.20 to 2.21 Å and 5 O at 2.68 to 2.82 Å. Those two atoms are 1.98 Å apart.", "atoms_as_element_x_y_z_spin": ["Ga 0.49 0.75 -0.43 0.00", "N -0.49 -0.75 0.43 0.89", "O -1.12 1.79 -0.64 0.01", "O -0.16 0.00 -2.25 0.01", "O 1.28 1.97 1.08 0.00", "O 1.68 2.18 -1.51 0.00", "O 2.11 -0.45 -1.19 0.01", "Zr -2.29 -1.99 0.15 0.00", "Zr 0.21 -1.53 2.38 -0.01", "O 1.93 -0.63 1.59 0.01", "O -1.53 -2.67 2.03 0.00", "O -1.03 -0.06 3.09 0.03", "O -1.09 -3.46 -0.59 0.02"]}, "spin_on_all_atoms_by_element": {"HSE06": {"Ga": -0.01, "N": 0.89, "O": 0.12, "Zr": -0.01}, "DD-PBE0": {"Ga": -0.01, "N": 0.89, "O": 0.13, "Zr": -0.01}, "r²SCAN": {"Ga": -0.01, "N": 0.88, "O": 0.14, "Zr": -0.01}, "PBEsol": {"Ga": 0.0, "N": 0.82, "O": 0.18, "Zr": 0.0}}, "isotopes": {"⁶⁹Ga": {"I": "3/2", "γ/2π_MHz/T": 10.248, "Q_barn": 0.171, "natural_abundance_percent": 60.108, "tests_on_radicals": {"with s-like spin": {"all_electron_a_in_HSE06_MHz": 1783, "VASP's_error_percent": {"HSE06": -1, "r²SCAN": -3, "PBEsol": 0}}, "with pure p spin": {"all_electron_a_in_HSE06_MHz": -310, "VASP's_error_percent": {"HSE06": 22, "r²SCAN": 31, "PBEsol": 5}}, "VASP's_error_in_b_in_HSE06_percent": -2}}, "¹⁴N": {"I": "1", "γ/2π_MHz/T": 3.078, "Q_barn": 0.02044, "natural_abundance_percent": 99.632, "tests_on_radicals": {"with s-like spin": {"all_electron_a_in_HSE06_MHz": 127, "VASP's_error_percent": {"HSE06": 2, "r²SCAN": 13, "PBEsol": 5}}, "with pure p spin": {"all_electron_a_in_HSE06_MHz": 26.2, "VASP's_error_percent": {"HSE06": 6, "r²SCAN": 67, "PBEsol": 22}}, "VASP's_error_in_b_in_HSE06_percent": 3}}, "¹⁷O": {"I": "5/2", "γ/2π_MHz/T": -5.774, "Q_barn": -0.0256, "natural_abundance_percent": 0.038, "tests_on_radicals": {"with s-like spin": {"all_electron_a_in_HSE06_MHz": -275, "VASP's_error_percent": {"HSE06": 3, "r²SCAN": 15, "PBEsol": 6}}, "with pure p spin": {"all_electron_a_in_HSE06_MHz": -58.8, "VASP's_error_percent": {"HSE06": 5, "r²SCAN": 69, "PBEsol": 19}}, "VASP's_error_in_b_in_HSE06_percent": 2}}, "⁹¹Zr": {"I": "5/2", "γ/2π_MHz/T": -3.975, "Q_barn": -0.176, "natural_abundance_percent": 11.22, "tests_on_radicals": {"with pure d spin": {"all_electron_a_in_HSE06_MHz": 241, "VASP's_error_percent": {"HSE06": 16, "r²SCAN": 58}}, "with s-like spin": {"all_electron_a_in_HSE06_MHz": -255, "VASP's_error_percent": {"HSE06": -12, "r²SCAN": -9, "PBEsol": -10}}, "VASP's_error_in_b_in_HSE06_percent": 0}}}, "about_the_shells": "No symmetry was imposed on the runs. The approximate point group has those of the crystal's operations that keep the nearby atoms within 0.07 Å (0.2 Å in a flexible network, if its bonds match), and the main spins and their couplings within 15%, in HSE06 or on a mesh if one was run. Spins and tensors are averaged over it, since the supercell and its k-point often have less symmetry than the defect. Where they split like nuclei by more than that, the group found is too low. A shell is the nuclei of one element that lie about as far from the defect's middle and whose principal values match within about 5% of the largest, by symmetry or by chance. Its values are their mean, and its place, neighbours and axis are those of one of them. Only the defect's own atoms, those with the most spin and the most strongly coupled are given, and none that lies nearly as close to the defect's image in the next cell. The values are for one frozen structure, whose spin can be gathered on fewer atoms than ESR finds. A real centre that hops or tunnels between like distortions shows their average, and one on another of the host's sites may differ.", "approximate_point_group": "C1", "shells": [{"nucleus": "⁶⁹Ga", "count": 1, "role": "the defect's own", "place_Å": "0.49 0.75 -0.43", "from_the_nearest_atom_with_the_most_spin_Å": 1.98, "neighbours": "5 O at 1.93 to 2.16 Å and 1 N at 1.98 Å", "spin_on_each_atom": {"HSE06": -0.005, "DD-PBE0": -0.005, "r²SCAN": -0.007, "PBEsol": -0.004}, "spin_in_its_sphere_in_HSE06": {"s": -0.008, "p": -0.007, "d": 0.004}, "isotropic_a_MHz": {"HSE06": -153, "DD-PBE0": -150, "r²SCAN": -159, "PBEsol": -150}, "axial_b_MHz": {"HSE06": 1.88, "DD-PBE0": 1.81, "r²SCAN": 2.03, "PBEsol": 1.5}, "principal_values_in_HSE06_MHz": [-157, -154, -150], "quadrupole_coupling_eQVzz/h_MHz": {"HSE06": -17.9, "DD-PBE0": -17.8, "r²SCAN": -17.5, "PBEsol": -16.8}, "η_in_HSE06": 0.66}, {"nucleus": "¹⁴N", "count": 1, "role": "the defect's own and the one with the most spin in HSE06", "place_Å": "-0.49 -0.75 0.43", "neighbours": "1 Ga at 1.98 Å and 2 Zr at 2.20 to 2.21 Å", "spin_on_each_atom": {"HSE06": 0.894, "DD-PBE0": 0.886, "r²SCAN": 0.88, "PBEsol": 0.823}, "spin_in_its_sphere_in_HSE06": {"s": 0.019, "p": 0.543}, "isotropic_a_MHz": {"HSE06": 22.1, "DD-PBE0": 20.9, "r²SCAN": 48.1, "PBEsol": 17.5}, "core's_part_of_a_in_HSE06_MHz": -38.9, "axial_b_MHz": {"HSE06": 38.0, "DD-PBE0": 37.9, "r²SCAN": 38.1, "PBEsol": 34.9}, "principal_values_in_HSE06_MHz": [98.1, -16.1, -15.8], "axis_of_b_in_HSE06": "-0.57 0.65 0.51", "quadrupole_coupling_eQVzz/h_MHz": {"HSE06": 5.75, "DD-PBE0": 5.74, "r²SCAN": 5.67, "PBEsol": 5.41}, "η_in_HSE06": 0.5}, {"nucleus": "¹⁷O", "count": 1, "place_Å": "-1.03 -0.06 3.09", "from_the_nearest_atom_with_the_most_spin_Å": 2.8, "neighbours": "3 Zr at 2.05 to 2.17 Å", "spin_on_each_atom": {"HSE06": 0.032, "DD-PBE0": 0.034, "r²SCAN": 0.037, "PBEsol": 0.046}, "spin_in_its_sphere_in_HSE06": {"s": 0.002, "p": 0.027}, "isotropic_a_MHz": {"HSE06": -11.6, "DD-PBE0": -11.3, "r²SCAN": -13.8, "PBEsol": -10.2}, "core's_part_of_a_in_HSE06_MHz": 4.36, "axial_b_MHz": {"HSE06": -5.43, "DD-PBE0": -5.62, "r²SCAN": -6.23, "PBEsol": -7.18}, "principal_values_in_HSE06_MHz": [-22.4, -6.29, -6.02], "axis_of_b_in_HSE06": "-0.13 -0.10 0.99", "quadrupole_coupling_eQVzz/h_MHz": {"HSE06": 0.78, "DD-PBE0": 0.75, "r²SCAN": 0.65, "PBEsol": 0.67}, "η_in_HSE06": 0.81}, {"nucleus": "⁹¹Zr", "count": 1, "place_Å": "-2.29 -1.99 0.15", "from_the_nearest_atom_with_the_most_spin_Å": 2.2, "neighbours": "6 O at 2.04 to 2.27 Å and 1 N at 2.20 Å", "spin_on_each_atom": {"HSE06": -0.001, "DD-PBE0": -0.001, "r²SCAN": -0.003, "PBEsol": 0.001}, "spin_in_its_sphere_in_HSE06": {"s": -0.003, "d": -0.004, "f": 0.001}, "isotropic_a_MHz": {"HSE06": 15.4, "DD-PBE0": 14.9, "r²SCAN": 16.5, "PBEsol": 13.3}, "axial_b_MHz": {"HSE06": -1.07, "DD-PBE0": -1.05, "r²SCAN": -0.99, "PBEsol": -0.97}, "principal_values_in_HSE06_MHz": [17.1, 15.8, 13.2], "axis_of_b_in_HSE06": "-0.29 0.73 0.62", "quadrupole_coupling_eQVzz/h_MHz": {"HSE06": -21.5, "DD-PBE0": -21.4, "r²SCAN": -20.9, "PBEsol": -21.0}, "η_in_HSE06": 0.67}, {"nucleus": "⁹¹Zr", "count": 1, "place_Å": "0.21 -1.53 2.38", "from_the_nearest_atom_with_the_most_spin_Å": 2.21, "neighbours": "6 O at 2.05 to 2.30 Å and 1 N at 2.21 Å", "spin_on_each_atom": {"HSE06": -0.008, "DD-PBE0": -0.008, "r²SCAN": -0.01, "PBEsol": -0.007}, "spin_in_its_sphere_in_HSE06": {"s": -0.003, "d": -0.009, "f": 0.001}, "isotropic_a_MHz": {"HSE06": 13.6, "DD-PBE0": 13.2, "r²SCAN": 14.9, "PBEsol": 12.7}, "axial_b_MHz": {"HSE06": 0.59, "DD-PBE0": 0.56, "r²SCAN": 0.57, "PBEsol": 0.44}, "principal_values_in_HSE06_MHz": [14.7, 13.4, 12.5], "quadrupole_coupling_eQVzz/h_MHz": {"HSE06": -24.8, "DD-PBE0": -24.7, "r²SCAN": -24.3, "PBEsol": -24.1}, "η_in_HSE06": 0.7}, {"nucleus": "¹⁷O", "count": 1, "place_Å": "-1.09 -3.46 -0.59", "from_the_nearest_atom_with_the_most_spin_Å": 2.96, "neighbours": "3 Zr at 2.04 to 2.17 Å", "spin_on_each_atom": {"HSE06": 0.022, "DD-PBE0": 0.023, "r²SCAN": 0.025, "PBEsol": 0.031}, "spin_in_its_sphere_in_HSE06": {"s": 0.001, "p": 0.017}, "isotropic_a_MHz": {"HSE06": -5.22, "DD-PBE0": -5.03, "r²SCAN": -6.68, "PBEsol": -4.17}, "core's_part_of_a_in_HSE06_MHz": 2.87, "axial_b_MHz": {"HSE06": -3.61, "DD-PBE0": -3.74, "r²SCAN": -4.16, "PBEsol": -4.73}, "principal_values_in_HSE06_MHz": [-12.4, -1.75, -1.47], "axis_of_b_in_HSE06": "0.54 0.84 0.02", "quadrupole_coupling_eQVzz/h_MHz": {"HSE06": -0.62, "DD-PBE0": -0.61, "r²SCAN": -0.59, "PBEsol": -0.63}, "η_in_HSE06": 0.48}, {"nucleus": "¹⁷O", "count": 1, "place_Å": "1.27 -3.14 1.13", "from_the_nearest_atom_with_the_most_spin_Å": 3.06, "neighbours": "4 Zr at 2.13 to 2.30 Å", "spin_on_each_atom": {"HSE06": 0.012, "DD-PBE0": 0.012, "r²SCAN": 0.013, "PBEsol": 0.014}, "spin_in_its_sphere_in_HSE06": {"s": 0.001, "p": 0.008}, "isotropic_a_MHz": {"HSE06": -4.37, "DD-PBE0": -4.28, "r²SCAN": -4.93, "PBEsol": -3.75}, "core's_part_of_a_in_HSE06_MHz": 1.37, "axial_b_MHz": {"HSE06": -1.98, "DD-PBE0": -2.02, "r²SCAN": -2.24, "PBEsol": -2.24}, "principal_values_in_HSE06_MHz": [-8.34, -2.41, -2.37], "axis_of_b_in_HSE06": "-0.52 0.78 -0.36", "quadrupole_coupling_eQVzz/h_MHz": {"HSE06": -0.69, "DD-PBE0": -0.7, "r²SCAN": -0.74, "PBEsol": -0.75}, "η_in_HSE06": 0.19}, {"nucleus": "¹⁷O", "count": 1, "place_Å": "-1.12 1.79 -0.64", "from_the_nearest_atom_with_the_most_spin_Å": 2.82, "neighbours": "1 Ga at 1.93 Å and 2 Zr at 2.01 to 2.13 Å", "spin_on_each_atom": {"HSE06": 0.011, "DD-PBE0": 0.011, "r²SCAN": 0.012, "PBEsol": 0.016}, "spin_in_its_sphere_in_HSE06": {"s": 0.001, "p": 0.008}, "isotropic_a_MHz": {"HSE06": -4.07, "DD-PBE0": -4.0, "r²SCAN": -4.42, "PBEsol": -3.37}, "core's_part_of_a_in_HSE06_MHz": 1.35, "axial_b_MHz": {"HSE06": -2.08, "DD-PBE0": -2.15, "r²SCAN": -2.39, "PBEsol": -2.81}, "principal_values_in_HSE06_MHz": [-8.23, -2.09, -1.87], "axis_of_b_in_HSE06": "-0.08 0.82 -0.56", "quadrupole_coupling_eQVzz/h_MHz": {"HSE06": -1.98, "DD-PBE0": -1.96, "r²SCAN": -1.81, "PBEsol": -1.83}, "η_in_HSE06": 0.37}], "agreement_between_methods": {"about": "Each is against HSE06. The overlap is 1 − Σ|s − s′|/Σ(|s| + |s′|) over all atoms, and is 1 where their spins are the same. The counts and the mean are over the shells above that have a principal value of 5 MHz or more in HSE06, and the mean is of the changes' sizes, in the principal value whose axis lies nearest to that of HSE06's largest. DD-PBE0 has nearly HSE06's share of exact exchange in this host, so their agreement is little test.", "DD-PBE0": {"overlap_of_the_atoms'_spins": 0.99, "shells_with_the_same_sign_of_a": "8 of 8", "same_strongest_shell": true, "mean_change_in_the_largest_principal_value_percent": 1}, "r²SCAN": {"overlap_of_the_atoms'_spins": 0.98, "shells_with_the_same_sign_of_a": "8 of 8", "same_strongest_shell": true, "mean_change_in_the_largest_principal_value_percent": 13}, "PBEsol": {"overlap_of_the_atoms'_spins": 0.93, "shells_with_the_same_sign_of_a": "8 of 8", "same_strongest_shell": true, "mean_change_in_the_largest_principal_value_percent": 8}}, "host_crystal": {"space_group": "P2_1/c", "primitive_cell_Å": ["5.1534 0.0000 -0.0098", "0.0000 5.2249 0.0000", "-0.8617 0.0000 5.2606"], "supercell_matrix": [[-1, -2, -1], [1, -2, 1], [-2, 1, 1]], "nearest_image_Å": 12.5}, "run_times": ["a rough start in PBEsol or PBEsol+U, an HSE06 relaxation, and the couplings in HSE06 and then in the three other methods, in VASP (144 atoms): 10,085 s on 16 vCPUs (AMD EPYC)."]}